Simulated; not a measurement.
{"title": "W dissolved in Ru₂Al₃", "series": ["Guests in Ru₂Al₃, on the Al site", "Guests in Ru₂Al₃, on the Ru site", "W in intermetallic compounds, on a host atom's site"], "method": "Plane-wave PAW DFT in our DFT code, in a neutral periodic cell of the ideal crystal, of fixed size, at 0 K, with no zero-point energy or spin–orbit coupling. The learned potential PET-MAD-S 1.6 proposed starting structures, and gives none of the values. r²SCAN relaxed them with quicker settings: a 2×2×2 k-mesh, a smearing of 0.2 eV, coarser grids, larger cores for a host's late metals, and plane waves that fade out around 390 eV. r²SCAN's energies are single points at those structures, on a 5×5×5 mesh (interpolated from a coarser one) with that cutoff at 450 eV and a search for lower electronic and magnetic states, and are extrapolated from a smearing of 0.1 eV to none. PBEsol, RPBE and optB86b-vdW gave single points on the coarse mesh, with spin only where r²SCAN has moments and with those structures stretched to each one's own lattice, and take r²SCAN's correction for the mesh.", "definitions": "A solution energy is that of putting one guest atom in the crystal, and is positive where that costs energy. The guest comes from body-centred cubic W. A removed host atom goes to a reservoir at either of two limits. Each is where the host meets that pure element (hexagonal close-packed Ru; face-centred cubic Al) or, if that comes first, where the other element's vacancies cost nothing. Each method has its own limits, which are named as in r²SCAN. These are outer bounds, which ignore antisites, the host's other compounds and any that the guest would form. A relaxation volume is by how much the defect would swell the crystal at a fixed shape (which the bulk modulus also assumes), from the cell's pressure. The strain energy is roughly what that swelling would take off the solution energy, and hasn't been taken off. A route's highest saddle includes the making of any vacancy, and so is its activation energy in equilibrium, along its easiest direction. Routes and sites that aren't listed aren't compared, and may be lower.", "known_errors": "These solution energies haven't been checked against measurements. In compounds, activation energies were on average 51% off the measured ones, and 9 of 10 were too high. That misses our mark for the values. In tests, a final mesh 1.6 times as dense moved 9 solution energies by 0.03 eV on average (0.9% of their size, and 0.06 eV at most). Cells of twice the size moved 15 solution energies by 0.05 eV on average (1.4% of their size, and 0.19 eV at most). VASP in our DFT code's place moved 9 solution energies by 0.01 eV on average (0.3% of their size, and 0.03 eV at most).", "doubts": ["Some of these results are doubtful; see the notes after them."], "host": {"name": "Ru₂Al₃", "structure": "Os₂Al₃ type", "space_group": "I4/mmm (139)", "r²SCAN lattice constants, Å": [3.077, 3.077, 14.287], "r²SCAN bulk modulus, GPa": 194, "supercell": "125 sites, at least 13.01 Å from their images", "formation energy, eV per atom": {"r²SCAN": -0.77, "PBEsol": -0.67, "RPBE": -0.67, "optB86b-vdW": -0.67}, "r²SCAN mean Bader charges, e": {"Ru": -2.96, "Al": 1.98}, "r²SCAN chemical potentials, in eV from the pure elements'": {"Ru-rich": {"Ru": 0.0, "Al": -1.28}, "Al-rich": {"Ru": -1.91, "Al": 0.0}}}, "sites": {"on the Ru site": {"solution energy, eV": {"against pure Ru": {"r²SCAN": 2.52, "PBEsol": 2.33, "RPBE": 2.34, "optB86b-vdW": 2.37}, "Ru-rich": {"r²SCAN": 2.52, "PBEsol": 2.33, "RPBE": 2.34, "optB86b-vdW": 2.37}, "Al-rich": {"r²SCAN": 0.6, "PBEsol": 0.65, "RPBE": 0.66, "optB86b-vdW": 0.7}}, "agreement": "r²SCAN, PBEsol, RPBE and optB86b-vdW put its value against pure Ru from 2.33 to 2.52 eV, a spread of 8% of r²SCAN's value.", "in r²SCAN": {"guest's nearest atoms' distances, Å": {"Ru": [2.45, 3.05, 3.06, 3.06, 3.06], "Al": [2.68, 2.68, 2.68, 2.68, 2.71, 2.71, 2.71, 2.71]}, "guest's Bader charge, e": -1.37, "guest's Bader volume, Å³": 22.6, "guest's moment, μB": 0.45, "relaxation volume, Å³": 5.9, "those distances in the perfect crystal, Å": {"Al": [2.51, 2.51, 2.51, 2.51, 2.65, 2.65, 2.65, 2.65, 2.86], "Ru": [3.02, 3.08, 3.08, 3.08, 3.08]}, "guest's distance from the site, Å": 0.32, "largest move of a host atom, Å": 0.25, "strain energy of the fixed cell, eV": 0.01, "atoms around the guest (x y z from it, Å)": "Ru 0.00 0.00 -2.45; Al -1.69 1.69 -1.21; Al 1.69 1.69 -1.21; Al 1.69 -1.69 -1.21; Al -1.69 -1.69 -1.21; Al -1.55 -1.55 1.60; Al 1.55 -1.55 1.60; Al -1.55 1.55 1.60; Al 1.55 1.55 1.60; Ru 0.00 3.04 0.33; Ru 3.04 0.00 0.33; Ru -3.04 0.00 0.33; Ru 0.00 -3.04 0.33; Al 0.00 0.00 3.21"}}, "on the Al site": {"solution energy, eV": {"against pure Al": {"r²SCAN": 0.93, "PBEsol": 0.9, "RPBE": 0.92, "optB86b-vdW": 0.96}, "Ru-rich": {"r²SCAN": -0.35, "PBEsol": -0.22, "RPBE": -0.2, "optB86b-vdW": -0.16}, "Al-rich": {"r²SCAN": 0.93, "PBEsol": 0.9, "RPBE": 0.92, "optB86b-vdW": 0.96}}, "agreement": "r²SCAN, PBEsol, RPBE and optB86b-vdW put its value against pure Al from 0.90 to 0.96 eV, a spread of 6% of r²SCAN's value.", "in r²SCAN": {"guest's nearest atoms' distances, Å": {"Ru": [2.64, 2.64, 2.64, 2.64, 2.64, 2.64, 2.64, 2.64], "Al": [2.84, 2.84, 3.08, 3.08, 3.08, 3.08]}, "guest's Bader charge, e": 0.81, "guest's Bader volume, Å³": 13.9, "guest's moment, μB": 0.0, "relaxation volume, Å³": 3.0, "those distances in the perfect crystal, Å": {"Ru": [2.65, 2.65, 2.65, 2.65, 2.65, 2.65, 2.65, 2.65], "Al": [2.77, 2.77, 3.08, 3.08, 3.08, 3.08]}, "guest's distance from the site, Å": 0.0, "largest move of a host atom, Å": 0.07, "strain energy of the fixed cell, eV": 0.0, "atoms around the guest (x y z from it, Å)": "Ru 1.53 -1.53 -1.52; Ru -1.53 -1.53 -1.52; Ru -1.53 1.53 1.52; Ru -1.53 -1.53 1.52; Ru 1.53 -1.53 1.52; Ru 1.53 1.53 -1.52; Ru 1.53 1.53 1.52; Ru -1.53 1.53 -1.52; Al 0.00 0.00 2.84; Al 0.00 0.00 -2.84; Al 3.08 0.00 0.00; Al 0.00 -3.08 0.00; Al -3.08 0.00 0.00; Al 0.00 3.08 0.00", "each Wyckoff site's energy over the lowest, with the quicker settings, eV": [["2a", 0.0], ["4e", 0.71]]}}}, "compared": {"Ru-rich": {"lowest of these sites": {"r²SCAN": "Al site", "PBEsol": "Al site", "RPBE": "Al site", "optB86b-vdW": "Al site"}, "each route's highest saddle over the guest on its lowest site, eV": {"by Ru vacancies": {"r²SCAN": 8.54, "PBEsol": 8.03, "RPBE": 7.68, "optB86b-vdW": 7.79}, "by Al vacancies": {"r²SCAN": 3.5, "PBEsol": 3.36, "RPBE": 3.02, "optB86b-vdW": 3.14}}, "lowest of these routes": {"r²SCAN": "by Al vacancies", "PBEsol": "by Al vacancies", "RPBE": "by Al vacancies", "optB86b-vdW": "by Al vacancies"}}, "Al-rich": {"lowest of these sites": {"r²SCAN": "Ru site", "PBEsol": "Ru site", "RPBE": "Ru site", "optB86b-vdW": "Ru site"}, "each route's highest saddle over the guest on its lowest site, eV": {"by Ru vacancies": {"PBEsol": 3.81, "RPBE": 3.46, "optB86b-vdW": 3.59}, "by Al vacancies": {"r²SCAN": 5.1, "PBEsol": 4.73, "RPBE": 4.42, "optB86b-vdW": 4.51}}, "lowest of these routes": {"r²SCAN": "by Ru vacancies", "PBEsol": "by Ru vacancies", "RPBE": "by Ru vacancies", "optB86b-vdW": "by Ru vacancies"}}}, "notes_on_the_results": {"doubts": ["The route by Ru vacancies has doubts, which its own record lists."]}, "run_times": ["r²SCAN relaxation of the perfect supercell, in our DFT code (125 atoms): 48 s on 16 vCPUs (AMD EPYC).", "r²SCAN single points at the full cutoff, on the fine mesh with a search for lower electronic states, and on the coarse mesh, in our DFT code, 3 runs (125 atoms): 29 to 32 s each on one H100.", "single points in PBEsol, RPBE, optB86b-vdW, in our DFT code, 3 runs (125 atoms): 11 to 24 s each on one H100.", "relaxations of a reference crystal or molecule in each functional, in our DFT code, 8 runs (1 to 5 atoms): 5 to 53 s each on 8 vCPUs (AMD EPYC).", "a search for single sites' forms with the learned potential PET-MAD-S 1.6, which only proposes structures, 2 runs (125 atoms): 105 to 255 s each on 4 vCPUs (AMD EPYC).", "r²SCAN relaxations of one site, in our DFT code, 2 runs (125 atoms): 241 to 309 s each on 8 vCPUs (AMD EPYC 9755)."]}